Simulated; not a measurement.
{"formula": "Sr2Si2Se5", "space_group": "P2_1/c", "property": "point defect", "of": {"defect": "Br on Se's site", "site": ["Se", "4e", 0.3311, 0.5086, 0.2872]}, "method": {"name": "r²SCAN+rVV10 supercell at one k-point, searched from several starting structures in PBEsol, corrected for its size, and set against HSE06's band edges", "program": "VASP 6.6.1, with our DFT code for the band edges and the permittivity, and pydefect 0.10.1 for the correction"}, "notes": ["Charges from +1 to −1 were calculated, in a supercell of 72 atoms whose images lie 12.0 Å apart. There, at one mean-value k-point, away from Γ, VASP relaxed twelve defect structures with PBEsol, and then, with r²SCAN+rVV10, the best at each charge that the defect held. A relaxation stops, often at its first step in the second functional, once it is predicted to gain under 4 meV more in the first or 8 meV in the second, and that gain is counted. One that runs out of steps may have up to 50 meV left. The size correction (after Kumagai and Oba) uses a static permittivity of 10.3 to 12.6 by axis. Of three sites it is on the one that is lowest at a charge of +1, by 0.63 and 0.83 eV in PBEsol. Its other charges were started only there, and on another site its levels may differ. Of the five sites that Se has, only three were calculated.", "The remaining notes are on the crystal's structure and ground state.", "The gap in r²SCAN+rVV10 is typically 20 to 30% too narrow, by our tests."], "caution": "Some of these results are doubtful; see the notes after them.", "values": {"host_band_gap_eV": 2.85, "stable_charges": null, "transition_levels": [{"charges": "+1/0", "above_valence_band_eV": null, "below_conduction_band_eV": null}, {"charges": "0/-1", "above_valence_band_eV": null, "below_conduction_band_eV": null}], "formation_energy_with_fermi_level_at_valence_band_top_eV": {"+1": -0.97, "0": null, "-1": 3.9}, "formation_energy_with_fermi_level_in_mid_gap_eV": null, "growth_for_these_energies": {"favours_the_defect": "most", "chemical_potentials_from_elements_at_0_K_eV": {"Br": -1.53, "Se": -0.76}, "in_equilibrium_with": ["elemental Si", "solid SiSe₂ (structure by analogy)", "solid SrBr₂ from the Materials Project"]}, "unpaired_electrons": {"+1": 0, "0": 1, "-1": 0}}, "structure": {"cell": {"a": 8.367, "b": 12.18, "c": 12.033, "beta": 130.97}, "sites": [["Sr", "4e", 0.0165, 0.1614, 0.4681], ["Sr", "4e", 0.4546, 0.6987, 0.521], ["Si", "4e", 0.161, 0.0507, 0.1583], ["Si", "4e", 0.49, 0.0174, 0.6911], ["Se", "4e", 0.0735, 0.2001, 0.2193], ["Se", "4e", 0.0937, 0.0845, 0.9386], ["Se", "4e", 0.2602, 0.5557, 0.9646], ["Se", "4e", 0.3311, 0.5086, 0.2872], ["Se", "4e", 0.4732, 0.7055, 0.7935]], "relaxed_in": "r²SCAN+rVV10", "starting_structure": "a guess, made by putting other elements into another crystal's structure, and relaxing or resizing it with learned potentials"}, "ground_state": {"method": "r²SCAN+rVV10", "program": "our DFT code", "energy_above_hull_meV_per_atom": 0, "magnetic_order": "none"}, "notes_on_the_results": {"notes": ["Aligned by the mean electrostatic potential, HSE06's valence-band top lies 0.31 eV below r²SCAN+rVV10's, and its conduction-band bottom 0.19 eV above r²SCAN+rVV10's, whose gap is 2.35 eV with the supercell's settings. Unless it is said below, a deep level stays put while those edges move, so its depth changes by that edge's shift.", "The charges' crossing (+1/−1) lies 2.43 eV above the valence-band top.", "At a charge of +1, it has 4 Sr at 3.06 to 3.73 Å, 1 Si at 3.50 Å and 5 Se at 3.57 to 3.73 Å, where Se had 1 Si at 2.28 Å, 4 Sr at 3.08 to 3.56 Å and 5 Se at 3.54 to 3.75 Å, and one Si atom has moved 1.1 Å away from the defect's site. At a charge of −1, it has 1 Si at 3.02 Å, 4 Sr at 3.05 to 3.61 Å and 3 Se at 3.32 to 3.65 Å, where Se had 1 Si at 2.28 Å and 4 Sr at 3.08 to 3.56 Å, and lies 0.7 Å off the site. At a charge of 0 the defect has the localised electron. 29% of its orbital is on one Si, with 34% in all on three Se and 7% on another Si nearby. The first Si's 3 bonds to Se, of 2.26 to 2.37 Å, lengthen by between 0.02 and 0.28 Å, and its bond to Si, of 2.36 Å, shortens by 0.03 Å.", "The following capture's numbers are only for information, and aren't settled, since the energy of one of its two charges isn't. At a charge of 0 the defect can capture a hole from the valence-band top, which frees 2.32 eV. The atoms then move, by 5.1 amu^½ Å in mass-weighted distance, and give 0.65 eV to phonons, so the emission peaks at 1.67 eV. Of that relaxation, 0.10 eV is the correction for the cell's size, mostly for the ions' polarisation beyond it. The motion and its forces are only those within the cell. By the forces that set off that motion, the phonons' mean energy is 26 meV, and so the Huang–Rhys factor is 25. That makes the band 0.31 eV wide at half its height in the cold, and 0.45 eV at 300 K. The two states' parabolas cross 1.1 eV up, which is the classical barrier to capture without light. Any error in HSE06's gap passes into these energies.", "At a charge of 0 the electron is loosely trapped. In our tests such ones came out up to 1.1 eV deeper than in HSE06, so that charge's energy and levels aren't settled. That charge may be the lowest in mid-gap, so the energy there isn't settled.", "These numbers aren't settled, and are only for information. The charges that came out stable are +1, 0 and −1. With the Fermi level at the valence-band top, the formation energy came out at 1.35 eV at a charge of 0. A localised carrier's energy is from an orbital of the distorted cell without it, and moves with its band edge from r²SCAN to HSE06. Counted from the valence-band top, the runs put the level (+1/0) at 2.31 eV and the level (0/−1) at 2.55 eV. In mid-gap the formation energy came out at 0.46 eV.", "Br₂ is taken as no richer than at 1000 K and 1 bar, and all else is at 0 K. With the Fermi level less than 0.97 eV above the valence-band top its energy is below zero, so it would form until it had pushed the Fermi level back.", "Only the nearest neighbours are listed, so longer bonds may be left out. HSE06 often makes so wide a gap too narrow, by a few tenths of an eV or, in the widest, by over 2 eV, so levels may lie further from one edge or both than is given, and one just inside the true gap may be missed. The edges' error also passes into the formation energies of charged states, and of those with a shallow or localised carrier."], "on_the_method": {"known_error": "Twenty donors' levels were 0.15 eV from measured ones on average, but the seven deeper than 0.1 eV were 0.4 off and the worst 1.4; formation energies were 0.5 eV off for Schottky and Frenkel pairs, nearly all in halides, and a like calculation of neutral oxygen vacancies was 0.8 eV off."}}, "run_times": {"this_property": ["Our DFT code, r²SCAN single point (36 atoms, 12 k-points): 27 s on 4 vCPUs (AMD EPYC).", "Our DFT code, r²SCAN single point (36 atoms, 54 k-points): 24 s on 16 vCPUs (AMD EPYC).", "Our DFT code, r²SCAN single point with band energies, 4 runs (36 atoms): from 17 s (12 k-points, bands at 15 k-points) to 50 s (12 k-points, bands at 55 k-points) on 16 vCPUs, summing to 2.3 min.", "Our DFT code, HSE06 single point with band energies (36 atoms, 8 k-points, bands at 6 k-points): 12 min on 32 vCPUs (Intel Xeon).", "Our DFT code, r²SCAN DFPT Γ-point phonons, permittivity and Born charges with their ground state (36 atoms, 24 k-points, further k-points of its own for the field's response): 7.5 min on 16 vCPUs (Intel Xeon).", "pydefect, finite-size charge corrections, 26 runs: 2 to 3 s each on 4 vCPUs, summing to 59 s.", "Its runs, timed or not, include those on the perfect crystal, and any on an element, but not those behind its hull of competing phases."]}}